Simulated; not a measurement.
{"material": "amorphous Zr₆₂Ni₂₁Cu₁₇", "nominal_atomic_percent": {"Cu": 17.0, "Ni": 21.0, "Zr": 62.0}, "how_its_cells_were_made": "The learned potential PET-MAD-S 1.6 cooled 6 melts of about 100 atoms (starting temperature 1800 to 2100 K) at 14 to 17 K/ps, with its pressure corrected to DFT's, to 45% of their starting temperature, and then to 300 K in a few ps. VASP, in r²SCAN at one k-point, without spin, then relaxed each glass's atoms and volume at 0 K. So fast a quench leaves more disorder than a real glass has, and the composition may really crystallise or unmix.", "cell": "Number 2 of 6. One cell's values scatter about the glass's.", "atoms_in_the_cell": {"Cu": 16, "Ni": 21, "Zr": 61}, "structure": {"method": "A learned potential's quench, relaxed in r²SCAN by VASP.", "cubic_cell_side_angstrom": 12.199, "positions_angstrom": {"Cu": [[9.32, 11.42, 1.86], [3.71, 11.4, 1.34], [0.28, 3.42, 1.47], [7.07, 9.53, 11.74], [3.11, 3.73, 2.97], [10.87, 0.19, 12.03], [11.92, 5.8, 4.34], [8.94, 5.36, 10.21], [6.41, 8.48, 3.35], [8.73, 8.37, 4.28], [0.52, 7.53, 0.43], [4.32, 0.93, 8.74], [9.55, 6.13, 4.75], [1.5, 8.53, 7.5], [10.72, 4.09, 6.05], [6.87, 10.37, 9.43]], "Ni": [[12.11, 9.97, 3.67], [11.25, 6.14, 9.57], [5.72, 3.14, 9.11], [10.93, 11.26, 7.85], [10.12, 1.94, 4.55], [2.74, 0.17, 10.86], [5.33, 5.16, 5.94], [4.27, 9.73, 3.15], [1.64, 5.74, 8.94], [0.27, 0.63, 4.5], [2.04, 3.57, 10.03], [1.04, 3.48, 6.7], [1.31, 11.67, 0.58], [8.9, 5.47, 0.79], [3.32, 12.0, 6.61], [2.92, 10.04, 11.5], [7.48, 3.53, 1.79], [3.02, 6.81, 0.36], [5.92, 8.83, 7.65], [2.59, 3.81, 0.42], [11.33, 5.57, 1.3]], "Zr": [[8.57, 8.91, 1.67], [10.27, 7.32, 11.71], [7.17, 0.94, 9.43], [6.89, 7.23, 6.0], [8.37, 0.75, 6.5], [4.99, 0.31, 4.17], [4.01, 5.52, 10.47], [7.02, 6.74, 11.91], [11.26, 8.59, 8.82], [8.13, 7.89, 9.35], [11.39, 1.5, 6.68], [4.11, 9.59, 5.59], [9.55, 6.12, 7.51], [3.42, 3.92, 7.95], [7.92, 1.35, 3.27], [5.04, 8.41, 10.08], [7.06, 3.69, 11.39], [11.78, 3.68, 8.95], [8.06, 3.97, 5.48], [9.92, 4.03, 2.86], [0.72, 5.19, 11.46], [4.84, 4.95, 1.19], [5.72, 2.24, 6.67], [5.55, 3.6, 3.9], [1.68, 5.84, 2.3], [2.74, 1.8, 5.35], [6.37, 11.08, 1.93], [6.42, 5.44, 8.5], [10.82, 8.52, 5.81], [0.43, 10.99, 10.19], [7.15, 10.47, 4.82], [7.45, 5.99, 2.91], [1.63, 1.13, 8.53], [8.17, 0.77, 0.11], [2.17, 9.04, 1.66], [8.77, 10.06, 7.4], [11.56, 10.09, 0.9], [0.4, 3.28, 4.2], [5.44, 1.7, 1.34], [10.3, 1.03, 9.58], [8.75, 3.31, 8.34], [11.21, 7.69, 2.72], [2.36, 1.55, 1.88], [4.41, 6.83, 3.68], [5.18, 11.49, 11.24], [10.16, 3.42, 11.8], [2.06, 11.28, 3.68], [0.32, 6.15, 6.85], [3.81, 7.09, 7.59], [0.72, 1.86, 11.47], [4.95, 8.49, 0.95], [4.08, 2.41, 10.94], [2.78, 5.11, 5.3], [11.36, 1.01, 2.26], [9.33, 10.43, 10.71], [5.79, 11.41, 7.25], [1.59, 8.1, 4.67], [0.86, 10.86, 6.52], [1.91, 7.95, 10.3], [3.2, 10.47, 8.79], [10.14, 11.28, 4.54]]}}, "density": {"method": "The volume that VASP's r²SCAN gave after the learned potential's quench.", "known_error": "Against 31 measured amorphous metals it was 3% high on average, and its root-mean-square error in a change was 9%.", "g_per_cm3": 7.15}, "resistivity": {"method": "Calculated by the Kubo–Greenwood formula, in r²SCAN without spin, by our plane-wave PAW DFT code, at 500 eV on a shifted 3×3×3 mesh. The formula's delta function is broadened to a half-width of 0.1 eV at 1/e of its height. The conductivity is averaged over the axes. The structure is VASP's relaxed one, with no thermal motion, so the temperature enters only by the Fermi function. Spin–orbit coupling, localisation beyond the cell, and a real sample's impurities, voids and surfaces are left out.", "known_error": "It narrowly missed our bar on 93 measured amorphous metals with under 40% of Mn, Fe and Co. It was about 10% low on average, and the root-mean-square error of the logarithm was 26% (32% among films), against 53% for one constant. By a split made afterwards, the 71 that are based on transition metals give 21% against 28%, with 83% of clearly different pairs in the right order, where our bar is 85%. All ten that measure over 300 µΩ cm came out at 0.4 to 0.7 of that. Only one of the 93 held nitrogen, and none was a boride or phosphide of an early transition metal.", "at_300_k_microohm_cm": 174.0, "at_other_broadenings_microohm_cm": {"0.05 eV": 175.0, "0.2 eV": 171.0, "0.4 eV": 164.0}, "notes_on_the_results": {"cautions": ["Among the checked alloys that were calculated at 100 to 200 µΩ cm, one constant did as well as this method (22%), so a small difference from another such alloy may not be real."]}}, "density_of_states": {"method": "Our sums over the same levels, in r²SCAN without spin, by our plane-wave PAW DFT code, each broadened by exp(−x²/s²) with s = 0.15 eV, and counting both spins.", "known_error": "It wasn't checked against measurements. A measured Sommerfeld coefficient is larger than the bare one, by the electrons' coupling to vibrations and spins.", "at_the_fermi_level_per_ev_and_atom": 0.91}, "run_times": ["r²SCAN ground state and Kubo–Greenwood sums in our DFT code (98 atoms): 448 s on 16 vCPUs (AMD EPYC)."]}